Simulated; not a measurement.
{"formula": "BaCuMnTe3", "space_group": "Cmcm", "property": "magnetic moments under pressure", "method": {"name": "r²SCAN+rVV10, from cells of slightly less and more volume with the shape and atoms relaxed, at 0 K", "program": "dft", "known_error": "In our tests of r²SCAN on three strongly magnetic metals, the net moment's fall with pressure was within 12% of the measured one in two of them, but three times too small in YFe₂, and in 29 crystals whose d ln m/d ln V was 1 or more, another meta-GGA found no magnetic order in half, and typically differed by a factor of two in the rest."}, "notes": ["The values leave out spin–orbit coupling.", "The remaining notes are on the crystal's structure and ground state.", "r²SCAN+rVV10 can give a metal moments that are too large, or that the real one lacks, and can choose the wrong order."], "values": {"log_moment_slope_with_log_volume": 0.34, "hydrostatic_bulk_modulus_GPa": 41.6}, "structure": {"cell": {"a": 4.327, "b": 14.076, "c": 10.937}, "sites": [["Ba", "4c", 0, 0.2447, 0.25], ["Cu", "4c", 0, 0.5424, 0.25], ["Mn", "4a", 0, 0, 0], ["Te", "4c", 0, 0.9415, 0.25], ["Te", "8f", 0, 0.3669, 0.5421]], "relaxed_in": "r²SCAN+rVV10", "starting_structure": "a calculated one from the Alexandria database"}, "ground_state": {"method": "r²SCAN+rVV10", "program": "dft", "energy_above_hull_meV_per_atom": 55, "magnetic_order": "ferromagnetic"}, "notes_on_the_results": {"notes": ["With 2% less and more volume (steps of 0.02 in ln V), and the shape and atoms relaxed, in the same magnetic order, the pressure changes by +0.87 and −0.79 GPa, which is a bulk modulus of 41.6 GPa. Each 1% of volume changes a by 0.16%, b by 0.60% and c by 0.24%.", "The integral of the spin density's size, which is 0.82 μB per atom, changes by −0.66% when squeezed and by +0.70% when stretched, so d ln m/d ln V is 0.34. The net moment changes by −0.001 and 0.000 μB per formula unit."]}, "run_times": {"this_property": ["r²SCAN+rVV10 relaxation in a fixed cell, 6 runs (12 atoms, 288 k-points, spin-polarised): from 34 s (2 steps) to 63 s (3 steps) on 16 vCPUs, summing to 4.9 min."]}}